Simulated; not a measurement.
{"formula": "NH4V(HPO3)2", "space_group": "Cmc2_1", "property": "effective masses", "method": {"name": "r²SCAN+U+rVV10 without spin–orbit coupling or phonons, as the bare bands' conductivity masses, averaged over each edge's carriers at 300 K", "program": "The DFT code and BoltzTraP2 26.3.1"}, "notes": ["The layers lie in the ab plane.", "A carrier's mass is the harmonic mean over directions.", "The distance to the next band is the least at one k-point, among the states within 0.1 eV of the edge.", "The masses are averaged over magnetic domains.", "The moments are held in their order, which a real crystal may have lost at 300 K. Another order, even of nearly the same energy, can halve or double a heavy mass.", "Values are capped at 50 mₑ. A heavier mass is only rough, and the interpolation's noise can make it far too light.", "These masses can depend strongly on the U, and with the same U two codes differed by a quarter in one of our tests. Real carriers in such a crystal may hop as small polarons, which are left out.", "The remaining notes are on the crystal's structure and ground state.", "In our tests on oxides, the gap in r²SCAN with a U missed measured ones by 0.5 eV on average, and was about as often too wide as too narrow.", "r²SCAN+U+rVV10 can choose the wrong magnetic order, or give one to a crystal that really has none.", "With a U, an order of the d orbitals can distort a crystal far more than it really does."], "caution": "Some of these results are doubtful; see the notes after them.", "values": {"electron_mass_mₑ": 19, "electron_masses_by_direction_mₑ": {"along a": 6.7, "along c": "over 50", "along b": "over 50"}, "electron_mass_within_layers_mₑ": 13, "electron_density_of_states_mass_mₑ": 19, "effective_density_of_conduction_states_at_300_K_per_cm3": 2.1e+21, "distance_to_the_next_conduction_band_of_its_spin_eV": 0.0, "hole_mass_mₑ": 7.7, "hole_masses_by_direction_mₑ": {"along b": 3.5, "along a": 11, "along c": "over 50"}, "hole_mass_within_layers_mₑ": 5.3, "hole_density_of_states_mass_mₑ": 10, "effective_density_of_valence_states_at_300_K_per_cm3": 8.1e+20, "distance_to_the_next_valence_band_of_its_spin_eV": 0.0}, "structure": {"cell": {"a": 5.306, "b": 9.335, "c": 12.364}, "sites": [["N", "4a", 0, 0.1719, 0], ["H", "4a", 0, 0.0973, 0.0619], ["H", "4a", 0, 0.1712, 0.5501], ["H", "4a", 0, 0.2706, 0.0347], ["H", "4a", 0, 0.5, 0.2339], ["H", "8b", 0.1602, 0.1617, 0.9538], ["V", "4a", 0, 0.1702, 0.2916], ["P", "4a", 0, 0.1625, 0.663], ["P", "4a", 0, 0.4963, 0.8465], ["O", "4a", 0, 0.0024, 0.6875], ["O", "4a", 0, 0.3495, 0.3904], ["O", "8b", 0.2373, 0.4173, 0.8846], ["O", "8b", 0.2381, 0.2387, 0.7002]], "relaxed_in": "r²SCAN+U+rVV10 (U = 1 eV on V)", "starting_structure": "a calculated one from the Materials Cloud three-dimensional crystals database, as copied in the data set Massive Atomic Diversity"}, "ground_state": {"method": "r²SCAN+U+rVV10", "program": "dft", "energy_above_hull_meV_per_atom": 0, "magnetic_order": "antiferromagnetic"}, "notes_on_the_results": {"notes": ["Electrons: 6.67 mₑ along a, 210 along c and 290 along b, with a harmonic mean of 19.0. Within the layers the mass runs from 6.67 mₑ along a to 290 along b, with a harmonic mean of 13.0, or 11.8 with the heavier counted as 50. Their density-of-states mass, with all bands and valleys, is 19.4 mₑ. At the edge's own wavevector, the next band of its spin lies 0.03 eV higher. Among the states within 0.1 eV of the edge, that vertical distance falls to zero.", "Holes: 3.54 mₑ along b, 10.9 along a and 66 along c, with a harmonic mean of 7.70. Within the layers the mass runs from 3.54 mₑ along b to 10.9 along a, with a harmonic mean of 5.34. Their density-of-states mass, with all bands and valleys, is 10.1 mₑ. At the edge's own wavevector, the next band of its spin lies 0.01 eV lower. Among the states within 0.1 eV of the edge, that vertical distance falls to zero.", "The gap of these bands, 1.62 eV, is well under HSE06's, 3.29, but HSE06 can overstate the gaps of such compounds, so either may be the nearer.", "The magnetic cell is twice as large as the crystal's primitive cell. That folds the bands, so the next band can be the same one, brought from another wavevector.", "The remaining notes are on the crystal's structure and ground state.", "The crystal's relaxation began in space group P6_3mc with 32 atoms in the primitive cell, and didn't keep that symmetry."], "on_the_method": {"known_error": "We have no test on magnets or on bands as narrow as its electrons' and holes', whose masses depend strongly on the functional and the U, and whose real carriers often hop as small polarons."}}, "run_times": {"this_property": ["r²SCAN+U+rVV10 single point with band energies, 5 runs (64 atoms, 72 k-points, spin-polarised): from 50 s (bands at 1 k-point) to 10 min (bands at 320 k-points) on 16 vCPUs (AMD EPYC), summing to 28 min.", "BoltzTraP2, band interpolation and Boltzmann transport (64 atoms, 12 bands, 210 irreducible k-points): 2 s on 4 vCPUs (AMD EPYC).", "Together these used 7.4 vCPU-hours."]}}